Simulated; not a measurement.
{"formula": "ScAlGe", "space_group": "Pnma", "property": "relaxed structure and formation energy", "method": {"name": "r²SCAN", "program": "dft", "known_error": "On alloys and other crystals with few anions or none in our tests, it missed measured formation enthalpies by 0.05 eV per atom and volumes by 1.5% on average. Its competing phases and elements may have used any of our builds. Put on one zero, their energies agreed within 0.13 meV per atom in nine of ten, but about one magnetic run in fifty ended in another state."}, "notes": ["A learned potential took the relaxation's first steps, and DFT finished it. No distortion of lower symmetry was looked for, except any that an order of spins or orbitals brings, so the crystal may be unstable against one.", "The hull is built from a list of measured and predicted phases of these elements, in the same method. Most of those were relaxed by a learned potential and then loosely by DFT, which in a few left the potential's cell as it was.", "In our tests the cohesive energies of 22 transition metals missed by 0.4 eV per atom on average, and a compound carries its elements' errors in proportion.", "The states at the Fermi level are averaged over about 0.1 eV.", "The formation energy is relative to hcp Sc (ferromagnetic in r²SCAN, unlike the real metal; the moments lower that metal by about 40 meV per Sc atom), fcc Al and diamond Ge."], "structure": {"cell": {"a": 6.589, "b": 3.931, "c": 8.24}, "sites": [["Sc", "4c", 0.0243, 0.25, 0.1711], ["Al", "4c", 0.1605, 0.25, 0.5729], ["Ge", "4c", 0.2725, 0.25, 0.8754]], "relaxed_in": "r²SCAN", "before_relaxation": {"source": "a calculated one from the Alexandria database", "space_group": "Pnma", "cell": {"a": 6.612, "b": 3.942, "c": 8.336}, "sites": [["Sc", "4c", 0.0241, 0.25, 0.1715], ["Al", "4c", 0.1618, 0.25, 0.5738], ["Ge", "4c", 0.2715, 0.25, 0.8754]]}}, "values": {"formation_energy_eV_per_atom": -0.587, "energy_above_hull_meV_per_atom": 52, "cohesive_energy_eV_per_atom": 4.42, "band_gap_eV": 0.0, "states_at_fermi_level_per_eV_per_atom": 0.33, "unenhanced_sommerfeld_coefficient_mJ_per_K2_per_mol_of_atoms": 0.77, "density_g_per_cm3": 4.5, "volume_Å3_per_atom": 17.79, "magnetic_order": "none", "dimensions_of_bonding": 3, "is_polar": false, "nearest_neighbours_Å": {"Al–Ge": 2.59, "Sc–Ge": 2.8}, "neighbours": {"Sc": "5 Ge (2 at 2.80, 2 at 2.91 and 1 at 2.93 Å), 6 Al (2 at 2.97, 3 at 3.13 and 1 at 3.43 Å) and 4 Sc (2 at 3.45 and 2 at 3.54 Å)", "Al": "4 Ge (3 at 2.59 and 1 at 2.60 Å), 5 Sc (2 at 2.97 and 3 at 3.13 Å) and 2 Al at 3.13 Å", "Ge": "4 Al (3 at 2.59 and 1 at 2.60 Å) and 5 Sc (2 at 2.80, 2 at 2.91 and 1 at 2.93 Å)"}, "shortest_distances_of_other_pairs_Å": {"Ge–Ge": 3.89}, "lowest_mixture_of_other_formulas": [{"formula": "Sc3Al2Ge4", "space_group": "C2/m", "share_of_atoms": 0.5, "formation_energy_eV_per_atom": -0.613, "structure_is_from": "Alexandria"}, {"formula": "Sc2AlGe2", "space_group": "P4/mbm", "share_of_atoms": 0.278, "formation_energy_eV_per_atom": -0.729, "structure_is_by_analogy": true}, {"formula": "ScAl3", "space_group": "Pm-3m", "share_of_atoms": 0.222, "formation_energy_eV_per_atom": -0.481, "structure_is_from": "the Materials Project"}], "energy_above_that_mixture_meV_per_atom": 29}, "notes_on_the_results": {"notes": ["The crystal lies 52 meV per atom above another structure of this formula, one from the Materials Project in space group Cmcm. That structure has a formation energy of −0.639 eV per atom and 17.9 Å³ per atom, and is listed with 6 atoms in its primitive cell. On its own mesh of k-points, that structure's gap is zero in r²SCAN. The Materials Project or the COD lists a sample in that space group.", "No lower state came from starting with parallel spins."]}, "run_times": {"relaxation_and_ground_state": ["The learned potential PET-MAD, first guess at the structure, which DFT may not use (12 atoms): 11 s on 4 vCPUs (AMD EPYC).", "r²SCAN single point, 4 runs (12 atoms): from 11 s (144 k-points, light settings) to 22 s (144 k-points, spin-polarised, light settings) on 4 vCPUs (Intel Xeon), summing to 75 s.", "r²SCAN single point (12 atoms, 420 k-points): 7 s on 16 vCPUs (Intel Xeon).", "r²SCAN relaxation (12 atoms, 168 k-points, 5 steps): 9 s on 16 vCPUs (Intel Xeon).", "r²SCAN single point with band energies (12 atoms, 200 k-points, bands at 210 k-points): 8 s on 16 vCPUs (Intel Xeon).", "Together these used 12 vCPU-minutes."]}}